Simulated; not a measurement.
{"film": "amorphous In–Ga–Zn oxide (In:Ga:Zn = 1:3:2)", "defect": "one added H", "method": "Plane-wave PAW DFT in VASP 6.6.1, with the potentials In_d, Ga_d_GW, Zn, O and H, at 450 eV, in a periodic amorphous cell of about 72 metal atoms, made self-consistent at the one k-point (¼, ¼, ¼). Each run begins with a rough one in PBEsol, which in a charged cell gives a BRMIX warning, as it starts from neutral atoms. Every run is a single point at a structure that r²SCAN relaxed in our DFT code, in a cell that a learned potential had quenched. A defect's structure is a minimum from a search about one site. It needn't be the lowest there, nor its charge the stable one. The cell has one defect for about 100 O, and a uniform background cancels any charge. Its O are matched to the perfect film's by the least movement, which also names any vacant site, and a distance from the defect is from the nearest of that site and its H. r²SCAN and LAK are meta-GGAs, and HSE06 is a screened hybrid. A quadrupole coupling, as NMR sees it, is C_Q = eQV_zz/h, where V_zz is the largest principal value in size of the electric field gradient at the nucleus, with the atoms at rest and no spin. η is that tensor's asymmetry, from 0 to 1, and near 1 the sign of C_Q means little. Q is 2.85783 for ²H, −25.58 for ¹⁷O, 772 for ¹¹⁵In, 107 for ⁷¹Ga and 122 for ⁶⁷Zn, in mb (Pyykkö, Mol. Phys. 116, 1328, 2018), the last good to 8%. The cores are frozen, so their polarisation is left out. The atoms described are any H, any hydroxyl's O, the nearest metal to any H on metal and, where electrons are trapped, the nearby metal or pair of metals whose spheres gain most s electrons in r²SCAN. Beside an H, those must also match the metals that hold the electrons in our DFT code. If that leaves no O or no metal, the most changed one is added, which is that within 4 Å whose 1s level the defect moves most, up or down. In, Ga and Zn count as bonded to O within 2.65, 2.35 and 2.5 Å, and to H within 2.45, 2.2 and 2.25, and H to O within 1.3.", "film's_making": "The film is modelled by 8 cubic, periodic and stoichiometric cells of 168 atoms, with no surface and no hydrogen of their own. A learned potential cooled each from a melt, at 10 K/ps from 1,900 to 700 K, at no pressure. r²SCAN relaxed the cells to zero pressure, though a cube keeps a shear stress of about 1 GPa, and aged them: it put a vacancy (neutral, and +2) or a proton at each O, or a hydride beside each metal atom, relaxed, undid that and relaxed again, and kept any form that was over 0.04 eV lower with no O–O or metal–metal bond. A wider search can still find lower ones. A sputtered or ALD film isn't made so, and its structure may differ.", "known_errors": "Against PySCF's r²SCAN with all electrons in 11 small molecules, the gradients at In, Ga and Zn were on average 10 to 12% too small with the usual potentials, and 2 to 4% with semicore ones, which free the next s and p shells. With either they were about 4% too small at O, and 3% too large at H. In four cells of amorphous InGaZnO₄, semicore potentials raised In's by 10%, Ga's by 9% and Zn's by 4%. No value here is corrected for that. In five defects' cells with the usual potentials, a cutoff of 600 eV or four k-points moved an element's in r²SCAN by under 1% on average. No larger cell was tried, and no second code has repeated a film.", "lab_check": "Against seven measured couplings of Zn, Ga and O in crystalline oxides and hydroxides, r²SCAN's median miss was 20%, which misses our bar of 15%, LAK's 20% and HSE06's 18%. r²SCAN's were 20 to 26% too small at three Ga, 43% at the one Zn, and up to 17% too large at three O. With semicore potentials, which we tried afterwards, its median miss was 18%. We found none at In or H, or in a film.", "series": "Quadrupole couplings: added H atoms in amorphous In–Ga–Zn oxide (In:Ga:Zn = 1:3:2)", "cell": {"name": "cell 6, site 142", "atoms_with_no_defect": "In12 Ga36 Zn24 O96", "side_Å": 12.77, "film's_density_g/cm³": 5.48}, "charge": "−1", "hydrogen_is": "H on metal", "atoms_within_4_Å_of_the_defect_or_described_below,_by_their_numbers_in_this_cell,_xyz_in_Å": "H 168: 0.00 0.00 0.00; Zn 64: 0.70 1.51 -0.25; Zn 49: 0.16 -1.07 1.34; O 142: 2.05 -1.13 0.55; O 167: -1.12 2.32 -0.20; Ga 32: 2.14 -0.79 -1.24; O 141: -1.75 -0.72 1.86; O 137: 1.65 0.90 -1.88; O 90: -2.69 -0.47 -1.12; Ga 40: -2.61 1.26 -0.63; O 154: 0.57 0.26 3.02; O 124: 1.43 2.65 1.17; O 119: -1.15 -2.99 -0.58; O 105: 1.32 -2.13 -2.14; Zn 68: -3.19 -1.51 0.45; O 148: -1.60 1.36 -2.90; Ga 12: -1.33 0.38 3.30; O 121: 0.25 -2.93 2.13; Zn 58: -1.81 2.79 1.55; Ga 26: 1.74 1.74 2.73; Ga 13: 0.28 -3.49 -1.62; O 128: -3.39 1.68 1.04; In 2: -2.22 -0.67 -3.23; In 0: 0.43 1.31 -3.75", "about_this_form": ["This form came from a search for H on metal, which usually isn't the lowest at this charge: in r²SCAN a hydroxyl beside a metal–metal bond is often lower."], "nuclei": [{"nucleus": "²H of atom 168", "is": "an H on metal", "neighbours_(and_how_many_O_each_metal_has)": "Zn at 1.68 Å (3 O), Zn at 1.72 Å (4 O); nearest O at 2.40 and 2.58 Å", "C_Q_MHz": {"r²SCAN": 0.059, "LAK": 0.061, "HSE06": 0.062}, "η": {"r²SCAN": 0.19, "LAK": 0.18, "HSE06": 0.21}}, {"nucleus": "¹⁷O of atom 142", "is": "the most changed O within 4 Å", "neighbours_(and_how_many_O_each_metal_has)": "Ga at 1.78 Å (4 O), Ga at 1.83 Å (4 O), Zn at 2.05 Å (4 O)", "from_the_defect_Å": 2.4, "in_the_perfect_film": "Ga at 1.83 Å (4 O), Ga at 1.84 Å (4 O), Zn at 1.95 Å (4 O)", "moved_from_there_Å": 0.19, "in_the_perfect_film_in_r²SCAN": {"C_Q_MHz": 5.67, "η": 0.34}, "C_Q_MHz": {"r²SCAN": 4.76, "LAK": 4.37, "HSE06": 4.96}, "η": {"r²SCAN": 0.82, "LAK": 0.86, "HSE06": 0.84}}, {"nucleus": "⁶⁷Zn of atom 64", "is": "the nearest metal to an H on metal", "neighbours": "O at 1.97, 1.98 and 1.99 Å; H at 1.68 Å; nearest metal Ga at 2.89 Å", "from_the_defect_Å": 1.68, "in_the_perfect_film": "O at 1.90, 1.97, 2.13, 2.16 and 2.38 Å; nearest metal Zn at 2.71 Å", "moved_from_there_Å": 0.9, "in_the_perfect_film_in_r²SCAN": {"C_Q_MHz": -25.6, "η": 0.49}, "C_Q_MHz": {"r²SCAN": 20.3, "LAK": 20.7, "HSE06": 20.4}, "η": {"r²SCAN": 0.48, "LAK": 0.47, "HSE06": 0.51}}], "other_atoms_within_4_Å": {"columns": "the atom (and its neighbours), its distance from the defect in Å, C_Q in MHz in the perfect film in r²SCAN, the same here in r²SCAN, LAK and HSE06, and η here in r²SCAN", "rows": ["Zn 49 (4 O and 1 H, was 4 O) 1.72 31.3 29.8 30.5 30.5 0.16", "O 167 (GaZn3) 2.58 -2.70 2.50 2.46 2.57 0.86", "Ga 32 (4 O) 2.60 7.5 6.8 6.9 7.0 0.76", "O 141 (GaZn3) 2.65 3.66 -3.43 -3.32 -3.56 0.98", "O 137 (InGa2Zn, was InGaZn) 2.65 2.73 2.42 2.22 2.55 0.68", "O 90 (InGaZn) 2.95 5.21 5.53 5.13 5.72 0.39", "Ga 40 (4 O, was 5 O) 2.97 -19.2 -20.1 -20.2 -21.0 0.87", "O 154 (Ga2Zn2) 3.09 3.01 -3.25 -3.13 -3.35 0.91", "O 124 (Ga2Zn) 3.24 5.68 6.17 5.81 6.36 0.39", "O 119 (Ga2Zn) 3.26 -3.73 -3.76 -3.61 -3.89 0.78", "O 105 (Ga2Zn) 3.29 3.91 4.07 3.74 4.29 0.73", "Zn 68 (5 O) 3.56 -22.0 -19.4 -19.9 -20.0 0.83", "O 148 (In2Ga, was In2Ga2) 3.58 -3.33 3.71 -3.47 3.92 0.94", "Ga 12 (4 O) 3.58 21.6 20.0 20.0 20.9 0.10", "O 121 (Ga2Zn) 3.64 4.47 4.98 4.70 5.13 0.55", "Zn 58 (4 O) 3.67 22.0 24.7 25.0 25.0 0.36", "Ga 26 (4 O) 3.68 17.2 16.3 16.3 17.0 0.41", "Ga 13 (4 O) 3.86 -20.2 -20.7 -20.6 -21.5 0.65", "O 128 (Ga2Zn) 3.92 5.47 5.48 5.15 5.62 0.74", "In 2 (6 O) 3.98 252 269 268 284 0.23", "In 0 (6 O) 3.99 -81 -69 -68 -73 0.91"]}, "run_times": ["r²SCAN ground state, with core levels and field gradients, in VASP, 2 runs (168 to 169 atoms): 522 to 1,169 s each on 16 vCPUs (AMD EPYC, Intel Xeon).", "LAK ground state, with core levels and field gradients, in VASP (169 atoms): 1,056 s on 16 vCPUs (AMD EPYC).", "HSE06 ground state, with core levels and field gradients, in VASP (169 atoms): 4,359 s on 16 vCPUs (AMD EPYC)."]}